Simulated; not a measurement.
{"formula": "Ba2InSnS5", "space_group": "Cmc2_1", "property": "band gap", "method": {"name": "HSE06, without phonons or spin–orbit coupling, but for the values that name the coupling", "program": "dft", "known_error": "In our tests HSE06 closed several narrow gaps, of up to 0.3 eV, and an optical one of 0.75 eV. A zero can also be false where the real crystal has a lower symmetry."}, "notes": ["The calculation keeps the crystal's symmetry, so it could miss a gap that needs orbitals or charges to order, or atoms to pair."], "values": {"band_gap_eV": 0.0, "band_gap_with_spin_orbit_eV": 0.0}, "structure": {"cell": {"a": 4.364, "b": 17.847, "c": 12.228}, "sites": [["Ba", "4a", 0, 0.1179, 0], ["Ba", "4a", 0, 0.1283, 0.377], ["In", "4a", 0, 0.2194, 0.6618], ["Sn", "4a", 0, 0.4398, 0.2316], ["S", "4a", 0, 0.0485, 0.6392], ["S", "4a", 0, 0.2928, 0.0317], ["S", "4a", 0, 0.31, 0.311], ["S", "4a", 0, 0.3576, 0.6854], ["S", "4a", 0, 0.4997, 0.4095]], "relaxed_in": "r²SCAN+rVV10", "starting_structure": "a calculated one from the Alexandria database"}, "ground_state": {"method": "r²SCAN+rVV10", "program": "dft", "energy_above_hull_meV_per_atom": 77, "band_gap_eV": 0.0, "band_gap_with_spin_orbit_eV": 0.0, "magnetic_order": "none"}, "notes_on_the_results": {"notes": ["When HSE06 is made self-consistent with spin–orbit coupling, there is still no gap."]}, "run_times": {"this_property": ["HSE06 single point with band energies (18 atoms, 48 k-points, bands at 5 k-points): 49 s on 32 vCPUs (AMD EPYC).", "r²SCAN+SOC single point with band energies (18 atoms, 81 k-points, with a search for the band edges over many further k-points): 85 s on 16 vCPUs (AMD EPYC).", "HSE06+SOC single point with band energies (18 atoms, 48 k-points, bands at 2 k-points): 9.3 min on 16 vCPUs (AMD EPYC).", "r²SCAN single point (18 atoms, 24 k-points): 22 s on 4 vCPUs (Intel Xeon).", "r²SCAN single point (18 atoms, 180 k-points): 21 s on 16 vCPUs (AMD EPYC).", "r²SCAN single point with band energies (18 atoms, 120 k-points, bands at 118 k-points): 39 s on 16 vCPUs (AMD EPYC).", "Together these used 3.6 vCPU-hours."]}}